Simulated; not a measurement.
{"formula": "MgMo2O2(PO4)2", "space_group": "P1", "property": "refractive index and optical absorption", "method": {"name": "r²SCAN+U by independent particles, moved to HSE06's gap, without excitons, local fields, phonons or spin–orbit coupling", "program": "dft", "known_error": "We have no test on magnets, and in our tests on 54 other crystals with direct gaps over 1.2 eV, it missed the refractive index measured below the gap by 3% on average."}, "notes": ["In a magnet one shift for all transitions is crude, and those within an ion's own shell, which colour many such crystals, are missing.", "The onsets share the error of HSE06's gap. In our one test on a magnet of a 4d or 5d metal HSE06's gap was about 2 eV wider than the measured one, and in 44 magnetic insulators of 3d metals it missed by 0.7 eV on average.", "The remaining notes are on the crystal's structure and ground state.", "The gap in r²SCAN+U may be too narrow, but a U on Mo or W can also open a gap in a crystal that is really a metal.", "r²SCAN+U can choose the wrong magnetic order, or give one to a crystal that really has none."], "caution": "Some of these results are doubtful; see the notes after them.", "values": {"refractive_index_at_long_wavelengths": 2.08, "electronic_permittivity": 4.44, "refractive_index_at_589_nm": 2.17, "refractive_index_at_589_nm_by_polarisation": {"at 21° from a": 2.15, "at 50° from b": 2.28, "at 40° from b": 1.92}, "birefringence_at_long_wavelengths": 0.76, "birefringence_at_589_nm": 0.359, "abbe_number": null, "onset_of_direct_absorption_at_1_per_μm_eV": 1.97, "onset_above_band_gap_eV": 0.0, "onset_of_direct_absorption_at_10_per_μm_eV": 1.97, "direct_absorption_at_589_nm_per_μm": 14, "efficiency_of_an_ideal_solar_cell_0.5_μm_thick_by_direct_absorption_percent": 22.3}, "structure": {"cell": {"a": 5.269, "b": 5.411, "c": 7.33, "alpha": 108.52, "beta": 108.82, "gamma": 93.04}, "sites": [["Mg", "1a", 0, 0, 0], ["Mo", "1a", 0.6827, 0.4416, 0.0723], ["Mo", "1a", 0.6819, 0.9488, 0.5586], ["P", "1a", 0.078, 0.5503, 0.7944], ["P", "1a", 0.3093, 0.3347, 0.3523], ["O", "1a", 0.0191, 0.7889, 0.7213], ["O", "1a", 0.3727, 0.1203, 0.4485], ["O", "1a", 0.3824, 0.5639, 0.8768], ["O", "1a", 0.3886, 0.2548, 0.1557], ["O", "1a", 0.4246, 0.6121, 0.5029], ["O", "1a", 0.6775, 0.0972, 0.833], ["O", "1a", 0.7229, 0.7728, 0.3213], ["O", "1a", 0.9299, 0.2885, 0.626], ["O", "1a", 0.9745, 0.6207, 0.9815], ["O", "1a", 0.9935, 0.2834, 0.2533]], "relaxed_in": "r²SCAN+U (U = 2.7 eV on Mo)", "starting_structure": "a calculated one from the Materials Project"}, "ground_state": {"method": "r²SCAN+U", "program": "dft", "energy_above_hull_meV_per_atom": 106, "magnetic_order": "antiferromagnetic"}, "notes_on_the_results": {"notes": ["Every transition is moved up by 0.21 eV, which makes the least direct gap 1.97 eV, as in HSE06. That is also its band gap.", "The transition across r²SCAN+U's least direct gap is allowed: its Kane energy 2|p|²/m is 1.21 eV, as a mean over polarisations.", "Some polarisation reaches 1 per μm at 1.97 eV, and at 3.69 eV all of them do, a spread of 1.72 eV. The first polarisation lies at 40° from c and the last at 36° from a, 33° apart. In between, the strongest absorption falls back to 0.56 per μm, at 3.21 eV.", "Up to 9 eV, the mean ε₂, smoothed by 0.1 eV, has peaks of 4.6 at 2.3 eV, 2.5 at 5.2 eV and 2.6 at 7.9 eV.", "Light of 589 nm lies above the direct gap, so the index there is the real part of a complex one, which we haven't tested and which can change fast with the wavelength. The mean index doesn't rise from 656 nm to 486, where it is 2.63 and 1.74, so it has no Abbe number.", "The mean indices, the absorption, its onsets and the efficiency are from n and k averaged over the three principal polarisations, whose permittivities are the eigenvalues of the complex tensor. The electronic permittivity is the mean of those eigenvalues in the static limit, and so needn't be the mean index squared. At 589 nm the three polarisations have indices of 1.86, 1.92 and 2.75, and coefficients 4πk/λ of 0.10, 0.28 and 43 per μm. The principal polarisations aren't all linear here, so their indices differ from those of linear ones, which give the birefringence. The onsets that are given for single polarisations are for linear ones, which needn't be these. Where the polarisations differ much, a real film or powder can be far from their mean, depending on its grains' size and orientation.", "Sunlight (AM1.5G) offers 15.3 mA/cm² above the band gap of 1.97 eV, of which a film 500 nm thick on a mirror, with no reflection at its front, absorbs 14.5. With only the radiative loss of a perfect absorber with that gap, a film's efficiency would be 22.3%.", "HSE06 can hold up moments and open a false gap in a compound of a 4d or 5d metal that is really a metal, as many ruthenates and molybdates are.", "The remaining notes are on the crystal's structure and ground state.", "Another structure of this formula, one from the Materials Project in space group P-1, lies 69 meV per atom below the crystal."]}, "run_times": {"this_property": ["HSE06 single point with band energies, 2 runs (30 atoms, 3×3×3 k-mesh, bands at 9 k-points, spin-polarised): 1.8 to 1.9 min each on 16 vCPUs (AMD EPYC).", "PBEsol+U single point, 2 runs (30 atoms, 8 k-points, spin-polarised): 29 to 48 s each on 4 vCPUs (Intel Xeon).", "PBEsol+U search for the lowest filling of the orbitals (30 atoms, 8 k-points, spin-polarised, light settings): 89 s on 4 vCPUs (Intel Xeon).", "r²SCAN+U single point with independent-particle optics (30 atoms, 144 k-points, 72-point k-mesh for the optics, 211 bands, k·p interpolation between the k-points, spin-polarised): 1.9 min on 16 vCPUs (AMD EPYC).", "r²SCAN+U single point with independent-particle optics (30 atoms, 144 k-points, 1 k-point for the optics, 62 empty bands, spin-polarised): 89 s on 16 vCPUs (AMD EPYC).", "Together these used 2.1 vCPU-hours."]}}